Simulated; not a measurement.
{"formula": "LaRhBi2", "space_group": "P4/nmm", "property": "optical response and colour of a metal", "method": {"name": "r²SCAN+rVV10", "program": "dft", "known_error": "In our tests on 21 metals, its reflectance near 633 nm missed the measured one by 4 percentage points in the median, but by 19 to 28 in copper, TiN and AuAl₂, and in an earlier test by 38 in VN."}, "notes": ["The spectrum is that of independent particles, without local fields or spin–orbit coupling. The free electrons' damping isn't calculated, but taken as 0.1 eV. The transitions between bands are smeared by 0.1 eV, and their lifetimes, which would smooth peaks and dips, are left out.", "A reflectance is a flat surface's at normal incidence, and the colour is that of its mirror reflection in daylight. They and ε are means over polarisations. The film is free-standing and has that mean ε, and the sunlight is AM1.5G. The sphere is far smaller than the wavelength, and a value for a range is a mean over photon energy.", "These are the figures of the magnetic order that is given, and can change much with that order. The plasma energy and colour can be far off if the moments are false. r²SCAN+rVV10 misplaces the f levels of La, so the transitions from or to them are unreliable.", "The lowest plasmon is taken as the first energy at which ε₁ rises through zero with an ε₂ under 2, or under 5 if that zero is sharp. The strongest peak of energy loss can lie far higher. Over 8 eV ε₁ often grazes zero, so the plasmon can be many eV wide, and another zero could have counted. Its energy hasn't been tested against measurement.", "The remaining notes are on the crystal's structure and ground state.", "The magnetic orders were compared without spin–orbit coupling, which is strong on Rh, and can change which is lowest."], "caution": "The crystal's structure or ground state is in some doubt; see the notes after the results.", "values": {"unscreened_plasma_energy_of_free_electrons_eV": 4.36, "least_unscreened_plasma_energy_over_polarisations_eV": 2.89, "polarisation_of_plasmon_and_onset": "across c", "lowest_plasmon_eV": 13.01, "interband_onset_eV": null, "reflectance_percent": {"450 nm": 45, "550 nm": 45, "633 nm": 50, "650 nm": 52}, "permittivity_at_633_nm": {"ε1": -2.4, "ε2": 12}, "interband_ε2": {"0.5 eV": 92, "0.75 eV": 56, "1 eV": 26, "1.25 eV": 15, "1.5 eV": 13, "2 eV": 11, "3 eV": 10, "5 eV": 8.5}, "plasmonic_quality_−ε1/ε2_at_633_nm": 0.21, "colour_CIELAB": {"L*": 74, "a*": 2, "b*": 1, "C*": 2}, "sunlight_absorbed_by_an_opaque_piece_percent": 40, "daylight_through_a_10_nm_film_percent": 36, "width_of_hyperbolic_range_eV": 0.0, "absorption_of_a_small_sphere_in_water_um2_per_um3": {"400 to 700 nm": 20, "700 to 1350 nm": 6.3}, "mean_interband_ε2_from_800_to_2500_nm": 36}, "structure": {"origin_choice": 2, "cell": {"a": 4.6, "c": 10.019}, "sites": [["La", "2c", 0.25, 0.25, 0.2356], ["Rh", "2a", 0.75, 0.25, 0], ["Bi", "2b", 0.75, 0.25, 0.5], ["Bi", "2c", 0.25, 0.25, 0.8499]], "relaxed_in": "r²SCAN+rVV10", "starting_structure": "a calculated one from the Alexandria database"}, "ground_state": {"method": "r²SCAN+rVV10", "program": "dft", "energy_above_hull_meV_per_atom": 21, "magnetic_order": "ferromagnetic", "kind_of_order_is_decided_in_this_method": false}, "notes_on_the_results": {"notes": ["The free electrons' plasma energy is 4.36 eV (4.9 across c and 2.9 along c). The plasmon is given for light polarised across c, where the crystal conducts best. That polarisation's ε₁ first rises through zero at 3.65 eV, but with an ε₂ of 8.8 that is too damped to count as a plasmon. The lowest zero that is sharp, or has little loss, is the plasmon at 13.01 eV.", "Up to 8 eV, the mean ε₂ of the transitions between bands has local peaks of 12 at 4.0 eV and 7.0 at 6.7 eV. For light polarised across c, the ε₂ of the transitions between bands is already over 1 at 0.3 eV, the lowest energy that is looked at, so no onset is given. A clear window, in which it stays under 1 just above the plasmon, is looked for only where the plasmon lies under 5 eV.", "At 633 nm, by axis, ε is −4.7 + 12i across c and 2.4 + 11i along c. Depending on the polarisation, it reflects 55% across c and 41% along c, a contrast of 14 points.", "The absorption of a small sphere of it in water has no strong, clear peak between 0.5 and 5 eV, but rises to 59 μm² per μm³ by 5 eV. The sphere's plasmon needs ε₁ near −3.5 and a small ε₂.", "From 1.28 eV to 3.65 eV, ε₁ is negative for one polarisation and positive for another, and that is the widest of several such stretches. But to count as hyperbolic it has to be larger in size than ε₂ in both, and no such range is 0.05 eV wide. Within that stretch it comes nearest at 1.48 eV, where ε is −16 + 13i across c and 5.5 + 13i along c.", "The remaining notes are on the crystal's structure and ground state.", "The magnetic order is undecided, since the lowest states are too close to rank with confidence. DFT often gives a metal weak moments that the real one lacks, so this one's may not be real."]}, "run_times": {"this_property": ["r²SCAN+rVV10 single point with independent-particle optics (8 atoms, 512 k-points, 93 empty bands, k·p interpolation between the k-points, spin-polarised): 24 min on 4 vCPUs (Intel Xeon 6975P-C)."]}}